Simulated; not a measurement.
{"formula": "YIrF6", "space_group": "R-3", "property": "pair of antisites", "of": {"defect": "Ir and Y on each other's sites", "charge": 0}, "method": {"name": "r²SCAN supercell, relaxed in a fixed cell", "program": "dft", "known_error": "It wasn't checked against measurement; in our tests larger cells changed it by up to 0.52 eV, and may change it by more where the two atoms aren't neighbours or leave their sites."}, "notes": ["Two nearby atoms of unlike elements, from among Ir and Y, were exchanged in a supercell of 64 atoms that repeats every 10.6 Å, and all atoms were relaxed in the fixed cell.", "Only the neutral defect was calculated, though in a crystal with a gap a charged one may cost less.", "The values leave out spin–orbit coupling.", "The remaining notes are on the crystal's structure and ground state.", "In our tests on compounds of Rh, Ir, Pd, Pt or Au with oxygen or a halogen, the gap in r²SCAN was typically 30 to 50% narrower than HSE06's, which may itself be too wide.", "With spin–orbit coupling a gap in r²SCAN is usually too narrow, so it needn't be nearer the real one than the gap without."], "values": {"energy_to_exchange_two_nearby_atoms_eV": 0.33}, "structure": {"cell": {"a": 5.279, "c": 14.838}, "sites": [["Y", "3a", 0, 0, 0], ["Ir", "3b", 0, 0, 0.5], ["F", "18f", 0.0193, 0.3719, 0.2474]], "relaxed_in": "r²SCAN", "starting_structure": "a calculated one from the Alexandria database"}, "ground_state": {"method": "r²SCAN", "program": "dft", "energy_above_hull_meV_per_atom": 73, "magnetic_order": "none"}, "notes_on_the_results": {"notes": ["The pair is Ir–Y (3.92 Å), whose exchange takes 0.33 eV.", "The mean distance to the atoms that were nearest to each site goes from 2.01 to 2.17 Å with Y on Ir's site (6 F) and from 2.18 to 2.03 Å with Ir on Y's site (6 F).", "The crystal's gap in r²SCAN is 2.85 eV, and the swap leaves 4.0 empty states in it, about 2.2 eV above the valence band. Its filled levels lie up to about 0.1 eV above the valence band.", "A learned potential (PET-OMat) gave DFT its first guess, and found no other low minimum by pushing the atoms around this pair, leaving aside any in which it goes back."]}, "run_times": {"this_property": ["The learned potential PET-OMat, relaxations of a supercell with an antisite pair (64 atoms, 1 defect position): 41 s on 16 vCPUs (AMD EPYC).", "r²SCAN relaxation in a fixed cell, 2 runs (64 atoms, 9 k-points, 5 steps): 26 to 27 s each on 16 vCPUs (AMD EPYC).", "r²SCAN single point, 3 runs (64 atoms): from 25 s (16 k-points) to 36 s (9 k-points, spin-polarised) on 16 vCPUs (AMD EPYC), summing to 94 s.", "r²SCAN single point, 2 runs (8 atoms): 4 s (128 k-points) and 4 s (72 k-points) on 4 vCPUs (AMD EPYC).", "Together these used 51 vCPU-minutes.", "Its runs, timed or not, include those on the perfect crystal."]}}